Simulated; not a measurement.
{"formula": "Y5N", "space_group": "R-3m", "property": "magnetic ground state among collinear orders", "method": {"name": "r²SCAN", "program": "dft", "known_error": "On metals with no moment on V to Ni or in an f shell in our tests, it told rightly whether a magnet has a net moment or is an antiferromagnet in 4 of 7, gave moments to 7 of 18 that have no magnetic order, and made weak magnets' moments several times too large. Its competing phases and elements may have used one too. Put on one zero, their energies agreed within 0.13 meV per atom in nine of ten, but about one magnetic run in fifty ended in another state."}, "notes": ["The moments are spins alone, and a site's is that within a sphere whose radius is about 0.4 of its atom's shortest bond.", "A label such as Y1 counts that element's sites, in the structure's order.", "r²SCAN can give a metal moments that are too large, or that the real one lacks, and can choose the wrong order."], "caution": "Some of these results are doubtful; see the notes after them.", "structure": {"cell": {"a": 3.547, "c": 44.888}, "sites": [["Y", "3a", 0, 0, 0], ["Y", "6c", 0, 0, 0.1961], ["Y", "6c", 0, 0, 0.3988], ["N", "3b", 0, 0, 0.5]], "relaxed_in": "r²SCAN", "starting_structure": "a calculated one, made by putting other elements into a structure from the Materials Project or the Crystallography Open Database and relaxing it with the learned potential PET-OMat"}, "values": {"magnetic_order": "ferrimagnetic", "kind_of_order_is_decided_in_this_method": true, "net_moment_μB_per_formula_unit": 0.62, "magnetisation_T": 0.044, "site_moments_μB": {"Y1": 0.03, "Y2": 0.07, "Y3": [0.19, -0.19]}, "spin_polarisation_at_fermi_level_percent": -28, "list_of_orders": [{"order": "parallel spins on Y3 with the smaller Y3 opposed (0.2 μB on only 1/3 of the Y)", "energy_meV_per_magnetic_atom": -37}, {"order": "parallel spins (0.4 μB on only 1/3 of the Y)", "energy_meV_per_magnetic_atom": -34}, {"order": "weak moments (no moment on Y)", "energy_meV_per_magnetic_atom": 0}, {"order": "parallel spins (0.2 μB on only 1/3 of the Y)", "energy_meV_per_magnetic_atom": 9.9}]}, "ground_state": {"method": "r²SCAN", "program": "dft", "energy_above_hull_meV_per_atom": 69}, "notes_on_the_results": {"notes": ["By their coarse meshes of k-points, the list's energies can be several meV off.", "The polarisation is averaged over about 0.1 eV, and is negative since it favours the minority spin.", "Spins are parallel out to 6.14 Å, and opposed in all of the Y3–Y3 pairs at 6.22 Å and in none at 7.09 Å.", "This is the lowest state found from 12 collinear starts. The list's distances and energies, per magnetic atom, are from rougher runs with fewer k-points, on the structure relaxed from parallel spins. With the two compared states relaxed and with the full k-points, this state lies 39 meV per magnetic atom below the state that is the list's zero. The list leaves out the state without moments, which lies at +24. The atoms that count as magnetic here are 2/5 of the Y.", "In its magnetic order, a distortion shifts atoms by up to 0.02 Å, which is averaged out in the structure that is given."]}}